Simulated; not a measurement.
{"formula": "MgSi2B12", "space_group": "Pnma", "property": "electric field gradients and quadrupole couplings", "method": {"name": "r²SCAN", "program": "dft", "known_error": "In our tests on 74 crystals, 83 quadrupole couplings of various elements lay typically 10% from the measured ones, and within 25% four times in five, though small ones can be far off."}, "notes": ["The gradients are for atoms at rest. Vzz is the tensor's principal value of largest size. A coupling is the size of eQVzz/h, for the isotope's tabulated quadrupole moment Q (Stone, IAEA, INDC(NDS)-0833, 2021). A site's number counts its element's sites in the structure's order.", "The remaining notes are on the crystal's structure and ground state.", "The gap in r²SCAN is typically 20 to 30% too narrow, by our tests."], "caution": "Some of these results are doubtful; see the notes after them.", "structure": {"cell": {"a": 11.003, "b": 6.113, "c": 8.377}, "sites": [["Mg", "4c", 0.0709, 0.25, 0.1589], ["Si", "4c", 0.0817, 0.25, 0.8679], ["Si", "4c", 0.4155, 0.25, 0.1012], ["B", "4c", 0.1007, 0.25, 0.4454], ["B", "4c", 0.1534, 0.25, 0.6487], ["B", "4c", 0.3526, 0.25, 0.3454], ["B", "4c", 0.403, 0.25, 0.5569], ["B", "8d", 0.1693, 0.5148, 0.9668], ["B", "8d", 0.1728, 0.017, 0.5301], ["B", "8d", 0.2082, 0.5919, 0.1662], ["B", "8d", 0.213, 0.091, 0.3335]], "relaxed_in": "r²SCAN", "starting_structure": "a measured one from the Crystallography Open Database"}, "values": {"sites": {"Mg": {"Vzz_1e21_V_per_m2": 2.13, "asymmetry": 0.25, "isotope": "25Mg", "quadrupole_coupling_size_MHz": 10.2, "highest_NQR_line_MHz": 3.03}, "Si1": {"Vzz_1e21_V_per_m2": -2.87, "asymmetry": 0.08}, "Si2": {"Vzz_1e21_V_per_m2": 4.75, "asymmetry": 0.57}, "B1": {"Vzz_1e21_V_per_m2": -0.74, "asymmetry": 0.41, "Vzz_axis": "at 57° to its shortest bond (to B)", "isotope": "11B", "quadrupole_coupling_size_MHz": 0.728, "highest_NQR_line_MHz": 0.374}, "B2": {"Vzz_1e21_V_per_m2": 0.64, "asymmetry": 0.83, "Vzz_axis": "at 83° to its shortest bond (to B)", "isotope": "11B", "quadrupole_coupling_size_MHz": 0.625, "highest_NQR_line_MHz": 0.346}, "B3": {"Vzz_1e21_V_per_m2": -0.51, "asymmetry": 0.47, "Vzz_axis": "at 58° to its shortest bond (to B)", "isotope": "11B", "quadrupole_coupling_size_MHz": 0.503, "highest_NQR_line_MHz": 0.261}, "B4": {"Vzz_1e21_V_per_m2": -0.86, "asymmetry": 0.01, "Vzz_axis": "at 53° to its shortest bond (to B)", "isotope": "11B", "quadrupole_coupling_size_MHz": 0.842, "highest_NQR_line_MHz": 0.421}, "B5": {"Vzz_1e21_V_per_m2": -0.81, "asymmetry": 0.6, "Vzz_axis": "at 66° to its shortest bond (to B)", "isotope": "11B", "quadrupole_coupling_size_MHz": 0.797, "highest_NQR_line_MHz": 0.422}, "B6": {"Vzz_1e21_V_per_m2": -0.98, "asymmetry": 0.41, "Vzz_axis": "at 60° to its shortest bond (to B)", "isotope": "11B", "quadrupole_coupling_size_MHz": 0.966, "highest_NQR_line_MHz": 0.497}, "B7": {"Vzz_1e21_V_per_m2": -0.98, "asymmetry": 0.33, "Vzz_axis": "towards a neighbouring B", "isotope": "11B", "quadrupole_coupling_size_MHz": 0.967, "highest_NQR_line_MHz": 0.492}, "B8": {"Vzz_1e21_V_per_m2": -1.1, "asymmetry": 0.19, "Vzz_axis": "at 44° to its shortest bond (to B)", "isotope": "11B", "quadrupole_coupling_size_MHz": 1.08, "highest_NQR_line_MHz": 0.542}}}, "ground_state": {"method": "r²SCAN", "program": "dft", "energy_above_hull_meV_per_atom": 0, "magnetic_order": "none"}, "notes_on_the_results": {"notes": ["By Löwdin's projections, B6's p orbital along the axis of Vzz holds 0.97 electrons, and the two across it 0.75 each on average; B7's p orbital along the axis of Vzz holds 0.91 electrons, and the two across it 0.74 each on average; B8's p orbital along the axis of Vzz holds 0.93 electrons, and the two across it 0.75 each on average. These counts move charge from anions to cations, so they compare only between sites with like neighbours, and to about 0.03 electron. In our tests such counts followed large changes of a gradient, but not always those of about 10%.", "Where the asymmetry is near 1, Vzz's sign and axis say little."]}, "run_times": {"this_property": ["r²SCAN single point with electric field gradients (60 atoms, 72 k-points): 10 s on 16 vCPUs (AMD EPYC).", "r²SCAN single point (60 atoms, 72 k-points): 23 s on 16 vCPUs (AMD EPYC).", "Together these used 8.8 vCPU-minutes."]}}